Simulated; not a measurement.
{"formula": "PdAsO4", "space_group": "Cm", "property": "magnetic ground state among collinear orders", "method": {"name": "r²SCAN", "program": "dft", "known_error": "On oxides and halides that come out as metals without a U in our tests, it told rightly whether a magnet has a net moment or is an antiferromagnet in 25 of 44, and gave moments to 32 of 38 that have no magnetic order. Its competing phases and elements may have used any of our builds. Put on one zero, their energies agreed within 0.13 meV per atom in nine of ten, but about one magnetic run in fifty ended in another state."}, "notes": ["The moments are spins alone, and a site's is that within a sphere whose radius is about 0.4 of its atom's shortest bond.", "A label such as Pd2 counts that element's sites, in the structure's order.", "Without a U, r²SCAN can turn an insulating oxide or halide with moments into a metal.", "r²SCAN can give a metal moments that are too large, or that the real one lacks, and can choose the wrong order."], "caution": "Some of these results are doubtful; see the notes after them.", "values": {"magnetic_order": "antiferromagnetic", "kind_of_order_is_decided_in_this_method": true, "net_moment_μB_per_formula_unit": 0.0, "site_moments_μB": {"Pd2": [0.39, -0.39], "Pd1": [0.39, -0.39], "O6": [0.03, -0.03], "O1": [0.03, -0.03]}, "list_of_orders": [{"order": "parallel spins (0.6 μB on Pd)", "energy_meV_per_magnetic_atom": 0}, {"order": "the ground state's order (spins opposed in 1/4 of the Pd–Pd pairs at 3.57 Å and half at 5.47 Å)", "energy_meV_per_magnetic_atom": 15.5}, {"order": "spins opposed in half of the Pd–Pd pairs at 3.57 Å and half at 5.47 Å", "energy_meV_per_magnetic_atom": 16.9}, {"order": "spins opposed in half of the Pd–Pd pairs at 3.57 Å and all at 5.47 Å", "energy_meV_per_magnetic_atom": 24}, {"order": "spins opposed in all of the Pd–Pd pairs at 3.57 Å and half at 5.47 Å (0.2 μB on only half of the Pd)", "energy_meV_per_magnetic_atom": 35}]}, "structure": {"cell": {"a": 8.878, "b": 6.416, "c": 5.896, "beta": 128.17}, "sites": [["Pd", "2a", 0, 0, 0], ["Pd", "2a", 0.4943, 0, 0.2449], ["As", "2a", 0.0525, 0, 0.542], ["As", "2a", 0.5106, 0, 0.7398], ["O", "2a", 0.3038, 0, 0.7757], ["O", "2a", 0.3306, 0, 0.3609], ["O", "2a", 0.6542, 0, 0.1125], ["O", "2a", 0.6892, 0, 0.6889], ["O", "4b", 0.0052, 0.186, 0.7249], ["O", "4b", 0.4981, 0.3169, 0.2683]], "relaxed_in": "r²SCAN", "starting_structure": "a calculated one from the Open Quantum Materials Database"}, "ground_state": {"method": "r²SCAN", "program": "dft", "energy_above_hull_meV_per_atom": 90}, "notes_on_the_results": {"notes": ["By their coarse meshes of k-points, the list's energies can be several meV off.", "In a separate calculation of its elastic constants at 0 K, a strain lowered the structure's energy, so it came out mechanically unstable. These values are for it undistorted.", "The crystal's relaxation began in space group I4_1md with 12 atoms in the primitive cell, and didn't keep that symmetry.", "Spins are parallel out to 3.68 Å, and opposed in all of the Pd1–Pd2 pairs at 3.91 Å and in all at 5.46 Å. The spins form (001) layers 1.1 to 3.5 Å apart, two up and two down. In the usual tetragonal axes of the undistorted crystal, they are (101) layers.", "This is the lowest state found from eight collinear starts. The list's distances and energies, per Pd, are from rougher runs with fewer k-points, on the structure relaxed from parallel spins. With the two compared states relaxed and with the full k-points, this state lies 84 meV per Pd below parallel spins. The list leaves out further states, from +34 up.", "This order ends lower than in the list, after a relaxation that strains the crystal by up to 8.5% and shifts atoms by up to 0.32 Å."]}}